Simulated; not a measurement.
{"material": "amorphous Al₄₅Y₂₄Si₁₉Hf₁₂ oxynitride with 19% N", "nominal_atomic_percent": {"Al": 17.92, "Hf": 4.78, "N": 11.43, "O": 48.75, "Si": 7.57, "Y": 9.56}, "how_its_cells_were_made": "The learned potential PET-MAD-S 1.6 cooled 6 melts of about 100 atoms (starting temperature 3700 to 4200 K) at 81 to 92 K/ps, with its pressure corrected to DFT's, to 45% of their starting temperature, and then to 300 K in a few ps. VASP, in r²SCAN+rVV10 without spin, then relaxed each glass's atoms and volume at 0 K. Springs kept the hot anions from pairing. So fast a quench leaves more disorder than a real glass has, and the composition may really crystallise or unmix.", "cell": "Number 5 of 6. One cell's values scatter about the glass's.", "atoms_in_the_cell": {"Al": 17, "Hf": 5, "N": 11, "O": 48, "Si": 7, "Y": 10}, "structure": {"method": "A learned potential's quench, last relaxed in r²SCAN+rVV10 by our DFT code.", "cubic_cell_side_angstrom": 10.566, "positions_angstrom": {"Al": [[0.95, 2.39, 6.8], [3.82, 9.42, 10.17], [0.79, 9.22, 3.46], [8.87, 10.15, 7.27], [7.46, 2.51, 5.89], [9.05, 4.19, 8.08], [1.16, 1.31, 3.72], [1.77, 4.49, 3.03], [6.55, 2.83, 8.84], [1.82, 2.02, 1.15], [5.46, 0.76, 6.33], [2.19, 7.87, 8.14], [9.94, 10.52, 1.21], [7.47, 3.67, 2.97], [1.82, 6.29, 5.81], [5.23, 2.56, 3.85], [5.91, 9.05, 4.41]], "Hf": [[9.17, 2.28, 0.03], [6.74, 5.56, 5.41], [3.15, 9.47, 5.74], [5.82, 8.5, 8.01], [9.89, 5.12, 1.2]], "N": [[2.63, 6.15, 7.49], [1.9, 4.71, 4.88], [8.31, 0.62, 0.7], [6.57, 7.29, 9.67], [7.97, 4.2, 6.44], [2.23, 8.67, 2.42], [4.31, 9.72, 3.88], [2.16, 9.48, 9.51], [10.43, 0.17, 2.94], [2.72, 2.94, 10.47], [5.8, 6.25, 7.41]], "O": [[8.08, 5.29, 3.51], [0.71, 7.18, 9.03], [3.8, 0.57, 6.75], [8.37, 2.66, 4.18], [1.66, 10.29, 4.68], [4.08, 10.25, 1.12], [2.76, 7.53, 5.0], [5.88, 9.58, 6.14], [0.06, 3.83, 7.33], [4.03, 7.7, 0.12], [10.05, 8.01, 3.76], [5.99, 2.15, 7.32], [8.83, 6.68, 0.91], [4.41, 4.67, 6.05], [1.46, 9.17, 7.08], [3.62, 2.64, 4.45], [6.07, 4.07, 4.18], [5.5, 2.1, 10.02], [3.86, 8.45, 7.54], [8.46, 5.88, 8.5], [5.3, 9.93, 9.37], [10.17, 8.9, 0.65], [6.27, 8.55, 1.43], [7.4, 9.47, 3.64], [8.15, 7.08, 5.37], [1.17, 2.87, 2.6], [0.35, 1.3, 0.41], [9.51, 9.28, 5.87], [2.51, 0.91, 2.48], [0.43, 2.13, 5.16], [2.59, 3.06, 6.89], [6.5, 4.47, 9.51], [5.58, 6.04, 1.42], [1.2, 5.64, 0.63], [10.06, 10.03, 8.58], [8.53, 3.53, 1.49], [1.33, 1.18, 8.02], [5.81, 7.24, 4.23], [10.05, 4.14, 9.88], [4.05, 4.43, 8.77], [0.08, 6.64, 5.92], [8.29, 2.64, 8.8], [3.31, 5.0, 2.37], [7.76, 9.07, 8.04], [0.14, 5.23, 3.02], [8.37, 1.05, 6.45], [6.18, 1.49, 4.9], [5.92, 2.55, 2.21]], "Si": [[9.61, 7.75, 5.33], [1.11, 10.17, 8.37], [4.21, 5.47, 7.51], [6.83, 5.88, 8.78], [3.29, 10.01, 2.55], [5.64, 7.37, 0.51], [3.12, 3.76, 5.51]], "Y": [[1.43, 7.82, 0.52], [4.63, 4.01, 0.64], [8.73, 0.43, 4.28], [1.56, 4.78, 9.19], [3.61, 2.0, 8.63], [6.19, 0.41, 0.85], [3.88, 6.98, 3.12], [9.08, 7.93, 9.52], [9.92, 4.33, 4.92], [7.83, 7.43, 2.77]]}}, "density": {"method": "The volume that VASP's r²SCAN+rVV10 gave after the learned potential's quench.", "known_error": "It was 4% from the measured density (root mean square) in 45 oxide glasses and dense films.", "g_per_cm3": 4.73}, "thermal_conductivity": {"method": "Calculated by the harmonic theory of Allen and Feldman, in r²SCAN+rVV10 without spin, by our plane-wave PAW DFT code. That relaxed the cell's atoms again at its volume, to 0.003 eV/Å, and found its force constants by perturbation theory, at 500 eV and Γ. They were interpolated to 4×4×4 wavevectors, with the long-ranged forces of the Born charges. A mode's diffusivity sums its couplings to the others by the heat flux, and we gave that sum's delta function a Gaussian's standard deviation of 1.4 meV, which is four spacings of the lower half of the modes. The modes have Bose–Einstein statistics, and the structure is frozen at every temperature. Anharmonicity, the long free paths of sound waves, any electrons' heat and a film's interfaces are left out.", "known_error": "It usually reads low, and it failed its check on films. For about 55 bulk oxide glasses at room temperature, it gave a median 0.8 of the measured value, and 0.65 to 1.1 for eight in ten. About a quarter of those were measured as diffusivities, which we multiplied by our own heat capacities. For 19 oxide and nitride films the median was 0.8 too, but that range was 0.5 to 1.6, and it predicted the changes between one laboratory's films no better than assuming none. In–Zn and In–Ga–Zn oxides read 0.45 to 0.75, and no oxide of Hf or Zr could be checked. Other temperatures are nearly unchecked, and the cold values can be much lower still, as Si₃N₄'s was at 100 K.", "at_300_k_w_per_m_k": 0.865, "along_x_y_and_z_at_300_k_w_per_m_k": [0.874, 0.874, 0.846], "by_temperature_w_per_m_k": {"100 K": 0.385, "150 K": 0.563, "200 K": 0.695, "250 K": 0.793, "300 K": 0.865, "400 K": 0.958, "500 K": 1.01, "600 K": 1.05}}, "dielectric_response": {"method": "Perturbation theory in r²SCAN+rVV10 by our DFT code, on a shifted 2×2×2 mesh, with the ions' part from the harmonic modes at Γ. One soft mode can dominate that part in a cell.", "known_error": "These weren't themselves checked against measurements. In 356 oxide cells both constants were a median 2% above those of a method in VASP, whose static constant erred by about 25% against measured oxides. That one was 1.6 to 1.8 times too high for five of nine films with much La or Zr, and only 0.4 to 0.6 of the four highest measured constants, those of Nb₂O₅, SrTa₂O₆, LaLuO₃ and a bismuth borate.", "electronic_dielectric_constant": 3.64, "static_dielectric_constant": 13.5, "mean_born_charges_e": {"Al": 2.77, "Hf": 4.53, "N": -2.5, "O": -2.12, "Si": 3.16, "Y": 3.72}}, "run_times": ["r²SCAN+rVV10 relaxation, perturbation theory with a field and Allen–Feldman sums in our DFT code (98 atoms): 444 s on 16 vCPUs (AMD EPYC)."]}